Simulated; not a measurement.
{"formula": "Ba2Au4InSn3", "space_group": "P-4m2", "property": "electric field gradients and quadrupole couplings", "method": {"name": "r²SCAN", "program": "dft", "known_error": "These runs use's own PAW data, which differ from the ground state's."}, "notes": ["The gradients are for atoms at rest. Vzz is the tensor's principal value of largest size. A coupling is the size of eQVzz/h, for the isotope's tabulated quadrupole moment Q (Stone, IAEA, INDC(NDS)-0833, 2021). A site's number counts its element's sites in the structure's order.", "Spin–orbit coupling is left out, which can move the gradients at and beside Au, In and Sn. In our tests it moved some heavy elements' by next to nothing, and Bi's in Bi₂Se₃ by over half."], "caution": "Some of these results are doubtful; see the notes after them.", "structure": {"cell": {"a": 4.828, "c": 11.271}, "sites": [["Ba", "2g", 0, 0.5, 0.2419], ["Au", "1a", 0, 0, 0], ["Au", "1b", 0.5, 0.5, 0], ["Au", "2g", 0, 0.5, 0.631], ["In", "1c", 0.5, 0.5, 0.5], ["Sn", "1d", 0, 0, 0.5], ["Sn", "2g", 0, 0.5, 0.8753]], "relaxed_in": "r²SCAN", "starting_structure": "a calculated one from the Alexandria database"}, "values": {"sites": {"Ba": {"Vzz_1e21_V_per_m2": 2.77, "asymmetry": 0.4, "isotope": "137Ba", "quadrupole_coupling_size_MHz": 15.8, "highest_NQR_line_MHz": 8.1}, "Au1": {"Vzz_1e21_V_per_m2": -4.89, "asymmetry": 0.0, "Vzz_axis": "along c", "isotope": "197Au", "quadrupole_coupling_size_MHz": 64.7, "highest_NQR_line_MHz": 32.4}, "Au2": {"Vzz_1e21_V_per_m2": -4.18, "asymmetry": 0.0, "Vzz_axis": "along c", "isotope": "197Au", "quadrupole_coupling_size_MHz": 55.3, "highest_NQR_line_MHz": 27.6}, "Au3": {"Vzz_1e21_V_per_m2": 4.17, "asymmetry": 0.11, "Vzz_axis": "at right angles to c", "isotope": "197Au", "quadrupole_coupling_size_MHz": 55.2, "highest_NQR_line_MHz": 27.6}, "In": {"Vzz_1e21_V_per_m2": -6.05, "asymmetry": 0.0, "isotope": "115In", "quadrupole_coupling_size_MHz": 113, "highest_NQR_line_MHz": 18.8}, "Sn1": {"Vzz_1e21_V_per_m2": -9.21, "asymmetry": 0.0}, "Sn2": {"Vzz_1e21_V_per_m2": 3.22, "asymmetry": 0.52}}}, "ground_state": {"method": "r²SCAN", "program": "dft", "energy_above_hull_meV_per_atom": 0, "magnetic_order": "none"}, "notes_on_the_results": {"notes": ["By Löwdin's projections in the DFT code, Au1's d orbitals hold 9.66 electrons, and dxy + dx²−y² − (dxz + dyz)/2 − dz² is +0.01, with z along the axis of Vzz; Au2's d orbitals hold 9.66 electrons, and dxy + dx²−y² − (dxz + dyz)/2 − dz² is +0.01, with z along the axis of Vzz; Au3's d orbitals hold 9.62 electrons, and dxy + dx²−y² − (dxz + dyz)/2 − dz² is 0.00, with z along the axis of Vzz. These counts move charge from anions to cations, so they compare only between sites with like neighbours, and to about 0.03 electron. A positive imbalance makes Vzz more positive, but uneven p orbitals, which aren't counted, often outweigh it.", "The gradient at Au1, Au2 and Au3 is less sure than the known error says. Those of linear gold(I) were 11 to 38% too small, and those of square-planar gold(III) up to 1.9 mm/s off, most of all where the measured one is near zero.", "At Ba, In, Sn1 and Sn2, a coarser mesh of k-points may change the gradient by up to a quarter, or by 0.04 × 10²¹ V/m² where it is small."]}, "run_times": {"this_property": ["r²SCAN single point with electric field gradients (10 atoms, 1,440 k-points): 3.6 min on 4 vCPUs (Intel Xeon).", "r²SCAN single point with electric field gradients on a coarser k-mesh as a check (10 atoms, 726 k-points): 52 s on 4 vCPUs (Intel Xeon).", "r²SCAN single point (10 atoms, 300 k-points): 44 s on 4 vCPUs (AMD EPYC).", "Together these used 21 vCPU-minutes."]}}